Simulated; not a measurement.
{"formula": "CdS", "space_group": "F-43m", "property": "sound speeds, the Debye temperature, and rough estimates of the thermal conductivity", "method": {"name": "Christoffel's equation for sound, starting from the crystal as relaxed in r²SCAN+D3", "program": "dft", "run_in": "r²SCAN+D3", "by_quantity": ["Debye temperature, longitudinal speed of sound, transverse speed of sound: r²SCAN+D3, from the elastic constants"], "in_general": "The elastic constants, from strained cells in the ground state's own method, give the speeds and the Debye temperature. Cahill's model gives the conductivity of a glass, and Slack's formula a rough one for the crystal, with no scattering calculated and the anharmonicity guessed from Poisson's ratio. In our test on 51 measured crystals, with r²SCAN's elastic constants, Slack's was typically off by a factor of 2.6, either way. The ground state's own program gives the stresses. Our own scripts fit the elastic constants to them, and apply the published formulas."}, "structure": {"cell": {"a": 5.848}, "sites": [["Cd", "4a", 0, 0, 0], ["S", "4c", 0.25, 0.25, 0.25]], "relaxed_in": "r²SCAN+D3", "starting_structure": "a measured one from the Crystallography Open Database"}, "values": {"longitudinal_sound_speed_of_a_polycrystal_in_km/s": 4.2, "shear_sound_speed_of_a_polycrystal_in_km/s": 1.85, "Debye_mean_of_the_sound_speeds_in_km/s": 2.06, "highest_sound_speed_in_any_direction_in_km/s": 4.48, "lowest_sound_speed_in_any_direction_in_km/s": 1.35, "acoustic_impedance_of_a_polycrystal_in_MRayl": 20.2, "Debye_temperature_from_the_elastic_constants_in_K": 210, "least_lattice_thermal_conductivity_at_300_K_by_Cahill's_model_in_W/(m_K)": 0.49, "lattice_thermal_conductivity_at_300_K_by_Slack's_formula_in_W/(m_K)": 2.1}, "notes_on_the_results": {"notes": ["Sound, from the elastic constants by the DFT code's r²SCAN+D3: in a polycrystal 4.20 km/s lengthwise and 1.85 in shear, from a bulk modulus of 62.8 GPa, a shear modulus of 16.5 GPa and a density of 4.80 g/cm³. Its acoustic impedance is 20.2 MRayl.", "The three waves' speeds in km/s are 3.94, 2.29 and 2.29 along a. Over all directions they range from 1.35 to 4.48.", "Debye temperature: 210 K, from a mean speed of 2.06 km/s, which is over the single crystal's directions and weights the slowest waves most.", "Cahill's model gives 0.49 W/(m K) at 300 K for the conductivity that its lattice would have as a glass, which is roughly the least that it could have.", "Slack's formula gives 2.1 W/(m K) at 300 K, for 2 atoms in the primitive cell and a Grüneisen parameter of 2.40, which is only guessed from Poisson's ratio, 0.38. No scattering of phonons was calculated."]}, "run_times": {"this_calculation": ["r²SCAN+D3 relaxation in a fixed cell for the elastic constants, 2 runs (2 atoms, 7×7×7 k-mesh, 3 steps): 13 s each on 4 vCPUs (Intel Xeon)."]}}